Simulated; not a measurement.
{"formula": "Mg2Ag5Ga", "space_group": "Pbam", "property": "orbital make-up of the electronic states", "method": {"name": "r²SCAN, with Löwdin's projections of the states", "program": "our DFT code", "known_error": "In our tests on 61 crystals, our DFT code and VASP agreed within 0.05 eV on a centre and 1 point on a share nine times in ten, but another choice of orbitals often changes a share by 10 to 60% of itself, and typically moves a centre by 0.1 eV, or by 0.3 for an early metal's d and 0.7 for a metal's p."}, "notes": ["Our DFT code projects the states on free atoms' orbitals, made orthogonal by Löwdin's method, and our own script averages over energy, so counts and shares are approximate.", "A shell's centre is the mean energy of the middle 80% of its filled states, over all its element's atoms, and its marks are the means around their 10% and 90% points. Its count includes its share of the bonds, so a formally empty shell has one too.", "Energies are from the Fermi level, and states are counted down to −12 eV, or −17 for Ga 4s and Ga 4p. A shell may have gaps between its marks, so its centre is a mean and needn't be a level. Weight in a distant band can pull a mark far out, and the centre too.", "Densities of states are of both spins, and are converged to about 5%, except beside narrow peaks and in dips. Those at the Fermi level are averaged over about 0.1 eV, so beside a steep edge they take in its tail."], "caution": "Some of these results are doubtful; see the notes after them.", "values": {"filled_shells": {"Ag 4d": {"electrons_per_atom": 9.8, "centre_eV": -5.3, "lower_mark_eV": -6.3, "upper_mark_eV": -4.2}, "Ga 4s": {"electrons_per_atom": 1.5, "centre_eV": -6.51, "lower_mark_eV": -8.8, "upper_mark_eV": -1.5}, "Ga 4p": {"electrons_per_atom": 3.0, "centre_eV": -3.19, "lower_mark_eV": -6.5, "upper_mark_eV": -0.5}}, "states_at_the_fermi_level_per_eV_per_atom": 0.27, "mean_states_per_eV_per_atom_in_ranges_from_the_fermi_level": {"−1.5 to 0 eV": 0.28, "−0.3 to 0 eV": 0.27, "0 to 0.3 eV": 0.26, "0 to 1.5 eV": 0.27}, "shares_at_the_fermi_level_percent": {"Ga 4p": 25, "Ag 4d": 9, "Ga 4s": 5, "the rest": 61}, "states_at_the_fermi_level_per_eV_per_atom_of_its_element": {"Ag 4d": 0.04, "Ga 4s": 0.1, "Ga 4p": 0.54}}, "structure": {"cell": {"a": 5.705, "b": 11.38, "c": 4.26}, "sites": [["Mg", "4g", 0.2157, 0.1306, 0], ["Ag", "2b", 0, 0, 0.5], ["Ag", "4g", 0.2193, 0.3822, 0], ["Ag", "4h", 0.0373, 0.7444, 0.5], ["Ga", "2d", 0, 0.5, 0.5]], "relaxed_in": "r²SCAN", "starting_structure": "a calculated one from the Alexandria database"}, "ground_state": {"method": "r²SCAN", "program": "our DFT code", "energy_above_hull_meV_per_atom": 10, "magnetic_order": "none"}, "notes_on_the_results": {"notes": ["Within 1.5 eV of the Fermi level the density of states, per eV and atom and averaged over about 0.1 eV, is highest (0.32) at the lower end of that range. Within 1.5 eV of the Fermi level it is lowest (0.23) at the upper end of that range.", "The rest of the states lies in shells that aren't named, such as most elements' outer s, or in no orbital, as between the atoms. At the Fermi level it is so large that the named shells are a poor description. Most metals' empty p shells aren't projected on, so their neighbours' counts and shares take in part of that weight."]}, "run_times": {"this_property": ["Our DFT code, r²SCAN single point with density of states (16 atoms, 144 k-points, 1,152-point k-mesh for the density of states): 60 s on 16 vCPUs (Intel Xeon)."]}}